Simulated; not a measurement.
{"formula": "BaZn5", "space_group": "Cmcm", "property": "Raman spectrum", "method": {"name": "harmonic modes at Γ, from force constants by perturbation theory in r²SCAN", "program": "The DFT code, with our own scripts for the modes and their symmetries", "known_error": "In our tests on 8 metals, half of 23 measured Raman lines were met within 2.1%, but three were 13 to 15% off."}, "notes": ["The lines' areas aren't calculated.", "The k-points can move a metal's low modes far: in our tests a denser mesh raised one by half in one metal, and made a large imaginary one real in another."], "caution": "Some of these results are doubtful; see the notes after them.", "structure": {"cell": {"a": 10.789, "b": 8.289, "c": 5.27}, "sites": [["Ba", "4c", 0, 0.1646, 0.25], ["Zn", "4c", 0, 0.58, 0.25], ["Zn", "8e", 0.2978, 0, 0], ["Zn", "8g", 0.1942, 0.7716, 0.25]], "relaxed_in": "r²SCAN", "starting_structure": "a calculated one from the Materials Project"}, "values": {"lines_allowed_by_symmetry": 18, "strongest_line_cm-1": null, "strongest_line_percent_of_area": null, "strongest_line_efficiency_1e-9_per_cm_per_sr": null, "total_efficiency_1e-9_per_cm_per_sr": null, "lines": [{"frequency_cm-1": 71, "symmetry": "B3g", "kinetic_energy_and_motion": "Zn 73%, Ba 27%"}, {"frequency_cm-1": 77, "symmetry": "B1g", "kinetic_energy_and_motion": "Ba 81%, Zn 19%"}, {"frequency_cm-1": 85, "symmetry": "Ag", "kinetic_energy_and_motion": "Ba 88%"}, {"frequency_cm-1": 87, "symmetry": "B2g", "kinetic_energy_and_motion": "Zn 100%"}, {"frequency_cm-1": 88, "symmetry": "B3g", "kinetic_energy_and_motion": "Zn 56%, Ba 44%"}, {"frequency_cm-1": 89, "symmetry": "Ag", "kinetic_energy_and_motion": "Zn 90%"}, {"frequency_cm-1": 95, "symmetry": "B1g", "kinetic_energy_and_motion": "Zn 83%, Ba 17%"}, {"frequency_cm-1": 113, "symmetry": "B2g", "kinetic_energy_and_motion": "Zn 100%"}, {"frequency_cm-1": 114, "symmetry": "Ag", "kinetic_energy_and_motion": "Zn 100%"}, {"frequency_cm-1": 131, "symmetry": "B1g", "kinetic_energy_and_motion": "Zn 100%"}, {"frequency_cm-1": 132, "symmetry": "Ag", "kinetic_energy_and_motion": "Zn 99%"}, {"frequency_cm-1": 145, "symmetry": "B3g", "kinetic_energy_and_motion": "Zn 90%"}, {"frequency_cm-1": 146, "symmetry": "B3g", "kinetic_energy_and_motion": "Zn 81%, Ba 19%"}, {"frequency_cm-1": 149, "symmetry": "B1g", "kinetic_energy_and_motion": "Zn 99%"}, {"frequency_cm-1": 170, "symmetry": "B1g", "kinetic_energy_and_motion": "Zn 98%"}, {"frequency_cm-1": 176, "symmetry": "Ag", "kinetic_energy_and_motion": "Zn 100%"}, {"frequency_cm-1": 184, "symmetry": "B2g", "kinetic_energy_and_motion": "Zn 100%"}, {"frequency_cm-1": 237, "symmetry": "B1g", "kinetic_energy_and_motion": "Zn 100%"}], "optical_modes_by_where_symmetry_allows_them": {"Raman": "5Ag + 6B1g + 3B2g + 4B3g", "infrared": "4B1u + 5B2u + 4B3u", "neither Raman nor infrared": "2Au"}}, "ground_state": {"method": "r²SCAN", "program": "dft", "energy_above_hull_meV_per_atom": 0, "magnetic_order": "none"}, "notes_on_the_results": {"notes": ["In r²SCAN the crystal has no gap, so any laser would be in resonance.", "A separate calculation of its harmonic spectrum, by frozen waves, found no imaginary mode at its own wavevectors."]}, "run_times": {"this_property": ["r²SCAN DFPT Γ-point phonons with their ground state (12 atoms, 360 k-points): 18 min on 16 vCPUs (AMD EPYC)."]}}